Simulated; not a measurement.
{"formula": "(XeF2)(N2O4)", "space_group": "P-1", "property": "electric field gradients and quadrupole couplings", "method": {"name": "r²SCAN+rVV10", "program": "dft", "known_error": "In our tests on 74 crystals, 83 quadrupole couplings of various elements lay typically 10% from the measured ones, and within 25% four times in five, though small ones can be far off."}, "notes": ["The gradients are for atoms at rest. Vzz is the tensor's principal value of largest size. A coupling is the size of eQVzz/h, for the isotope's tabulated quadrupole moment Q (Stone, IAEA, INDC(NDS)-0833, 2021). A site's number counts its element's sites in the structure's order.", "Spin–orbit coupling is left out, which can move the gradients at and beside Xe. In our tests it moved some heavy elements' by next to nothing, and Bi's in Bi₂Se₃ by over half.", "The remaining notes are on the crystal's structure and ground state.", "In a crystal of molecules, the gap in r²SCAN+rVV10 was typically 35 to 45% narrower than by G₀W₀ in our tests."], "structure": {"cell": {"a": 4.544, "b": 5.008, "c": 6.187, "alpha": 79.25, "beta": 88.39, "gamma": 80.56}, "sites": [["Xe", "1a", 0, 0, 0], ["N", "2i", 0.4984, 0.6373, 0.5727], ["O", "2i", 0.2829, 0.8082, 0.5347], ["O", "2i", 0.2885, 0.3907, 0.314], ["F", "2i", 0.2964, 0.233, 0.8536]], "relaxed_in": "r²SCAN+rVV10", "starting_structure": "a measured one from the Crystallography Open Database"}, "values": {"sites": {"Xe": {"Vzz_1e21_V_per_m2": 244, "asymmetry": 0.03, "isotope": "131Xe", "quadrupole_coupling_size_MHz": 674, "highest_NQR_line_MHz": 337}, "N": {"Vzz_1e21_V_per_m2": -2.96, "asymmetry": 0.28, "Vzz_axis": "at 67° to its shortest bond (to O)", "isotope": "14N", "quadrupole_coupling_size_MHz": 1.46, "highest_NQR_line_MHz": 1.2}, "O1": {"Vzz_1e21_V_per_m2": -18.3, "asymmetry": 0.76, "isotope": "17O", "quadrupole_coupling_size_MHz": 11.3, "highest_NQR_line_MHz": 3.11}, "O2": {"Vzz_1e21_V_per_m2": -18.3, "asymmetry": 0.75, "isotope": "17O", "quadrupole_coupling_size_MHz": 11.3, "highest_NQR_line_MHz": 3.12}, "F": {"Vzz_1e21_V_per_m2": 23.4, "asymmetry": 0.01}}}, "ground_state": {"method": "r²SCAN+rVV10", "program": "dft", "energy_above_hull_meV_per_atom": 106, "magnetic_order": "none"}, "notes_on_the_results": {"notes": ["By Löwdin's projections, N's p orbital along the axis of Vzz holds 1.17 electrons, and the two across it 1.01 each on average. These counts move charge from anions to cations, so they compare only between sites with like neighbours, and to about 0.03 electron. In our tests an imbalance of under 0.2 electron followed the gradient poorly."]}, "run_times": {"this_property": ["r²SCAN+rVV10 single point with electric field gradients (9 atoms, 288 k-points): 7 s on 16 vCPUs (AMD EPYC).", "r²SCAN+rVV10 single point (9 atoms, 288 k-points): 6 s on 16 vCPUs (AMD EPYC).", "Together these used 3.5 vCPU-minutes."]}}